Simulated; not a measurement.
{"formula": "Nb3Fe8Ir", "space_group": "R3m", "property": "orbital make-up of the electronic states", "method": {"name": "r²SCAN, with Löwdin's projections of the states", "program": "our DFT code", "known_error": "In our tests on 61 crystals, our DFT code and VASP agreed within 0.05 eV on a centre and 1 point on a share nine times in ten, but another choice of orbitals often changes a share by 10 to 60% of itself, and typically moves a centre by 0.1 eV, or by 0.3 for an early metal's d and 0.7 for a metal's p."}, "notes": ["Our DFT code projects the states on free atoms' orbitals, made orthogonal by Löwdin's method, and our own script averages over energy, so counts and shares are approximate.", "A shell's centre is the mean energy of the middle 80% of its filled states, over all its element's atoms, and its marks are the means around their 10% and 90% points. Its count includes its share of the bonds, so a formally empty shell has one too.", "Energies are from the Fermi level, and states are counted down to −12 eV, or −17 for Nb 4d. A shell may have gaps between its marks, so its centre is a mean and needn't be a level. Weight in a distant band can pull a mark far out, and the centre too.", "Densities of states are of both spins, and are converged to about 5%, except beside narrow peaks and in dips. Those at the Fermi level are averaged over about 0.1 eV, so beside a steep edge they take in its tail.", "The rest of the states lies in shells that aren't named, such as most elements' outer s, or in no orbital, as between the atoms. Most metals' empty p shells aren't projected on, so their neighbours' counts and shares take in part of that weight.", "These states are calculated without spin–orbit coupling, which would split Ir 5d.", "The remaining notes are on the crystal's structure and ground state.", "r²SCAN puts the magnetic metals Cr, Fe and Co too low in energy beside many of their compounds, so one that has been made can seem unstable, most of all where that element is among its competing phases.", "r²SCAN can give a metal moments that are too large, or that the real one lacks, and can choose the wrong order."], "structure": {"cell": {"a": 4.824, "c": 23.741}, "sites": [["Nb", "3a", 0, 0, 0], ["Nb", "3a", 0, 0, 0.128], ["Nb", "3a", 0, 0, 0.5092], ["Fe", "3a", 0, 0, 0.3164], ["Fe", "3a", 0, 0, 0.8161], ["Fe", "9b", 0.166, 0.834, 0.3997], ["Fe", "9b", 0.1671, 0.8329, 0.8999], ["Ir", "3a", 0, 0, 0.6306]], "relaxed_in": "r²SCAN", "starting_structure": "a calculated one from the Open Quantum Materials Database"}, "values": {"filled_shells": {"Nb 4d": {"electrons_per_atom": 4.3, "centre_eV": -2.58, "lower_mark_eV": -5.0, "upper_mark_eV": -0.5}, "Fe 3d": {"electrons_per_atom": 6.7, "centre_eV": -2.67, "lower_mark_eV": -4.6, "upper_mark_eV": -0.9}, "Ir 5d": {"electrons_per_atom": 8.0, "centre_eV": -3.11, "lower_mark_eV": -5.0, "upper_mark_eV": -1.0}}, "states_at_the_fermi_level_per_eV_per_atom": 0.92, "mean_states_per_eV_per_atom_in_ranges_from_the_fermi_level": {"−1.5 to 0 eV": 1.07, "−0.3 to 0 eV": 0.94, "0 to 0.3 eV": 0.98, "0 to 1.5 eV": 0.84}, "shares_at_the_fermi_level_percent": {"Fe 3d": 49, "Nb 4d": 38, "Ir 5d": 6, "the rest": 7}, "states_at_the_fermi_level_per_eV_per_atom_of_its_element": {"Nb 4d": 1.38, "Fe 3d": 0.67, "Ir 5d": 0.68}}, "ground_state": {"method": "r²SCAN", "program": "our DFT code", "energy_above_hull_meV_per_atom": 83, "magnetic_order": "ferrimagnetic"}, "notes_on_the_results": {"notes": ["Within 1.5 eV of the Fermi level the density of states, per eV and atom and averaged over about 0.1 eV, is highest (1.90) at −1.45 eV. Within 1.5 eV of the Fermi level it is lowest (0.50) at +1.05 eV."]}, "run_times": {"this_property": ["Our DFT code, r²SCAN single point with density of states (12 atoms, 9×9×9 k-mesh, 16×16×16 k-mesh for the density of states, spin-polarised): 3.0 min on 16 vCPUs (AMD EPYC)."]}}